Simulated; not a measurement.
{"reaction": "ZnCl(NEt2) → Zn(NEt2) + Cl", "what": "Loss of Cl from chloro(diethylamido)zinc as a radical, in the gas", "ligands": {"NEt2": "diethylamido"}, "about": "Each species is calculated as one uncharged molecule in vacuum, in its lowest form found, whatever its form in a real solid, liquid or vapour. Molecules are chosen to fill series, and some have never been made.", "series": ["Loss of X from Zn(NEt2)X as a radical, in the gas", "Loss of Cl from ZnClZ as a radical, in the gas"], "method": {"program": "The DFT code, in Gaussian basis sets, with all electrons and scalar relativity (X2C).", "structures": "Shapes, conformers and spins were searched with the learned potential OrbMol-v2. The lowest few of each spin were then relaxed in PBE0-D3(BJ), which also gave the harmonic vibrations. That used x2c-TZVPPall on C and H, and the energies' basis on other atoms.", "energies": "Single points on those structures, each with a search for lower electronic states, in x2c-TZVPPall (quadruple zeta from K on) with added diffuse functions, and with no counterpoise correction. Open shells are unrestricted, and so is a singlet where that lowers it. Each species has the spin that is lowest in ωB97M-V, which is the main method. ωB97M(2) is a double hybrid.", "CCSD(T)": "On restricted Hartree–Fock orbitals, in x2c-TZVPPall, plus MP2's change on going to x2c-QZVPPall with added diffuse functions. Hf to Hg instead have cc-pwCVTZ-PP and cc-pwCVQZ-PP, with core potentials. The valence is correlated, with any shells just under it, and the rest is frozen. It isn't extrapolated to a complete basis.", "thermal_terms": "An ideal gas at 1 bar, of rigid rotors with PBE0-D3(BJ)'s unscaled harmonic vibrations. The entropy of modes under about 100 cm⁻¹ is damped by Grimme's formula. Only one conformer counts, so entropies and free energies of floppy molecules are rough. All the methods share these terms, and the spin–orbit shift.", "charges_and_bond_orders": "Intrinsic charges and spin populations come from the DFT code's own form of intrinsic atomic orbitals, and bond orders are Wiberg–Mayer indices in similar orbitals.", "spin_orbit_coupling": "Only degenerate radicals' first-order lowering is counted, from their PBE0 orbitals, or for a free atom from the DFT code's built-in PBE atom."}, "check_against_measurements": "On 36 measured main-group bond enthalpies (nearly all to H, halogens or alkyls, and none of them to Ga or In), ωB97M-V is off by a mean of 10 kJ/mol (3.1%), and passes the marks that were set beforehand. Its changes between like molecules are 18% off, and 40 of the 40 clear ones have the right sign. The other methods' mean errors are PBE0-D3(BJ) 4.7% on 39, r²SCAN-D4 5.4% on 39, ωB97M(2) 3.3%, CCSD(T) 3.3% on 38. Cases that the two ωB97M functionals were probably fitted to don't count for those.", "check_of_the_search": "Of 139 random reactions that were searched again, with 2.5 times the effort and other random starts, 0 of 263 species and 2 of 32 saddles came out over 4 kJ/mol lower. The largest fall in a barrier was 41 kJ/mol (13%). The reaction enthalpies moved by a mean of 0.1 kJ/mol (0.04%). That leaves out 1 whose repeat hadn't ended.", "products_less_reactants": {"enthalpy_at_298_K_kJ_per_mol": {"ωB97M-V": 456.9, "PBE0-D3(BJ)": 447.5, "r²SCAN-D4": 447.9, "ωB97M(2)": 453.6, "CCSD(T)": 455.7}, "agreement": "The 5 values agree on its sign. They span 9 kJ/mol, or 2% of ωB97M-V's.", "its_parts_kJ_per_mol": {"ωB97M-V electronic energy": 464.7, "spin–orbit shift": -3.7, "PBE0-D3(BJ) zero-point energy": -5.6, "heating to 298 K": 1.5}, "PBE0-D3(BJ)_entropy_at_298_K_J_per_mol_K": 136, "ωB97M-V_Gibbs_energy_at_1_bar_kJ_per_mol": {"298 K": 416, "500 K": 387, "700 K": 358}, "D3(BJ)_dispersion's_part_of_PBE0's_value_kJ_per_mol": 5.3}, "the_broken_bond_in_PBE0-D3(BJ)": {"ligand": "Cl", "distances_Å": {"Zn–Cl": 2.078}, "bond_order": 0.48, "relaxed_force_constant_N_per_m": 257, "ligand's_intrinsic_charge_e": -0.69, "ligand's_Bader_charge_e": -0.59, "electronic_energy_to_part_the_unrelaxed_fragments_kJ_per_mol": 459, "their_relaxation_afterwards_kJ_per_mol": {"the rest": -5, "the ligand": 0}}, "ceilings_on_the_rate": {"method": "A rough ceiling, as no path was searched: the equilibrium constant, times the rate at which the two products would rejoin if every collision of hard spheres 5 Å across did so, and at most kT/h. A barrier to rejoining, a change of spin or the need to line up makes the real rate lower, perhaps by powers of ten. It's the forward rate alone, in the high-pressure limit, so a small molecule at a reactor's pressure can be far slower, and a surface far faster. The rates aren't checked against measurements, and an error of 10 kJ/mol changes one 8-fold at 300 °C. The methods share their entropies, whose error can be tenfold too, and isn't in the spread.", "200 °C": {"log10_of_the_rate_per_s": {"ωB97M-V": -33.3, "PBE0-D3(BJ)": -32.3, "r²SCAN-D4": -32.3, "ωB97M(2)": -33.0, "CCSD(T)": -33.2}, "spread_across_methods_in_powers_of_ten": 1.0, "in_ωB97M-V": {"set_by": "the products' parting", "ΔH_kJ_per_mol": 457, "log10_of_the_prefactor_of_exp(−ΔH/RT)_per_s": 17.1}}, "300 °C": {"log10_of_the_rate_per_s": {"ωB97M-V": -24.5, "PBE0-D3(BJ)": -23.6, "r²SCAN-D4": -23.7, "ωB97M(2)": -24.2, "CCSD(T)": -24.4}, "spread_across_methods_in_powers_of_ten": 0.9, "in_ωB97M-V": {"set_by": "the products' parting", "ΔH_kJ_per_mol": 457, "log10_of_the_prefactor_of_exp(−ΔH/RT)_per_s": 17.2}}, "400 °C": {"log10_of_the_rate_per_s": {"ωB97M-V": -18.3, "PBE0-D3(BJ)": -17.6, "r²SCAN-D4": -17.6, "ωB97M(2)": -18.0, "CCSD(T)": -18.2}, "spread_across_methods_in_powers_of_ten": 0.7, "in_ωB97M-V": {"set_by": "the products' parting", "ΔH_kJ_per_mol": 457, "log10_of_the_prefactor_of_exp(−ΔH/RT)_per_s": 17.2}}}, "species": [{"species": "ZnCl(NEt2)", "name": "chloro(diethylamido)zinc", "formula": "C4H10ClNZn", "spin": "singlet", "starts_relaxed": {"by the learned potential": 32, "by DFT, until clearly higher": 1}, "in_PBE0-D3(BJ)": {"bonds_to_the_centre": [{"ligand": "Cl", "count": 1, "distances_Å": {"Zn–Cl": 2.078}, "bond_order": 0.48, "relaxed_force_constant_N_per_m": 257, "ligand's_intrinsic_charge_e": -0.69}, {"ligand": "NEt2", "count": 1, "distances_Å": {"Zn–N": 1.798}, "bond_order": 0.54, "relaxed_force_constant_N_per_m": 356, "ligand's_intrinsic_charge_e": -0.64}], "angles_degrees": {"Cl–Zn–N": [180]}, "centre's_charge_e": {"intrinsic": 1.33, "Bader": 1.08}, "dipole_moment_D": 2.65, "highest_filled_level_eV": -6.04, "orbital_gap_eV": 5.47, "zero_point_energy_kJ_per_mol": 365.2, "entropy_at_298_K_J_per_mol_K": 412, "strongest_harmonic_infrared_bands_[cm⁻¹,km/mol]": [[1231, 88], [1246, 66], [2956, 221], [2962, 96], [3128, 56]], "atoms_Å": "Zn 0.000 0.000 0.000; Cl -0.305 -1.240 1.639; C 1.632 2.487 0.026; C 1.063 2.262 -1.357; N 0.261 1.071 -1.420; C -0.313 0.798 -2.710; C -1.144 -0.466 -2.704; H 0.833 2.598 0.766; H 2.273 1.652 0.328; H 2.239 3.393 0.065; H 1.890 2.206 -2.082; H 0.465 3.141 -1.648; H -0.943 1.643 -3.034; H 0.480 0.705 -3.469; H -1.575 -0.664 -3.686; H -1.973 -0.387 -1.993; H -0.535 -1.334 -2.433"}}, {"species": "Zn(NEt2)", "name": "(diethylamido)zinc", "formula": "C4H10NZn", "spin": "doublet", "⟨S²⟩_in_ωB97M-V": 0.755, "starts_relaxed": {"by the learned potential": 32, "by DFT, until clearly higher": 3}, "in_PBE0-D3(BJ)": {"bonds_to_the_centre": [{"ligand": "NEt2", "count": 1, "distances_Å": {"Zn–N": 1.893}, "bond_order": 0.55, "relaxed_force_constant_N_per_m": 132, "ligand's_intrinsic_charge_e": -0.68}], "centre's_charge_e": {"intrinsic": 0.67, "Bader": 0.47}, "centre's_intrinsic_spin_population": 0.66, "dipole_moment_D": 0.43, "highest_filled_level_eV": -5.37, "orbital_gap_eV": 2.91, "zero_point_energy_kJ_per_mol": 359.6, "entropy_at_298_K_J_per_mol_K": 383, "strongest_harmonic_infrared_bands_[cm⁻¹,km/mol]": [[1202, 55], [2933, 222], [2961, 111], [3096, 69], [3128, 50]], "atoms_Å": "Zn 0.000 0.000 0.000; C -0.083 -2.678 1.506; C 0.976 -2.674 0.424; N 1.336 -1.341 0.012; C 2.334 -1.333 -1.028; C 2.701 0.068 -1.466; H -1.026 -2.255 1.140; H 0.242 -2.091 2.367; H -0.295 -3.694 1.844; H 1.878 -3.175 0.810; H 0.635 -3.293 -0.424; H 3.239 -1.832 -0.645; H 2.023 -1.922 -1.908; H 3.037 0.665 -0.615; H 3.501 0.052 -2.209; H 1.846 0.578 -1.924"}}, {"species": "Cl", "name": "chlorine atom", "formula": "Cl", "smiles": "[Cl]", "spin": "doublet", "⟨S²⟩_in_ωB97M-V": 0.752}], "run_times": ["search over shapes, conformers and spins, with the learned potential OrbMol-v2, 2 runs (16 to 17 atoms): 41 to 74 s each on 4 vCPUs (AMD EPYC, Intel Xeon).", "PBE0-D3(BJ) relaxations and vibrations, in the DFT code, 2 runs (16 to 17 atoms): 131 to 238 s each on 8 vCPUs (AMD EPYC).", "single points in four functionals, with PBE0's charges and bond orders, in the DFT code, 2 runs (16 to 17 atoms): 95 to 101 s each on 8 vCPUs (AMD EPYC).", "PBE0-D3(BJ) relaxations and vibrations, in the DFT code (1 atoms): 5 s on 4 vCPUs (Intel Xeon).", "single points in four functionals, with PBE0's charges and bond orders, in the DFT code (1 atoms): 7 s on 4 vCPUs (Intel Xeon).", "CCSD(T) in a triple-zeta basis, and MP2 in a quadruple-zeta one, in the DFT code (17 atoms): 412 s on 16 vCPUs (AMD EPYC).", "CCSD(T) in a triple-zeta basis, and MP2 in a quadruple-zeta one, in the DFT code, in which at least one calculation stopped for want of memory (16 atoms): 100 s on 16 vCPUs (AMD EPYC).", "CCSD(T) in a triple-zeta basis, and MP2 in a quadruple-zeta one, in the DFT code (16 atoms): 642 s on 32 vCPUs (Intel Xeon).", "CCSD(T) in a triple-zeta basis, and MP2 in a quadruple-zeta one, in the DFT code (1 atoms): 4 s on 4 vCPUs (AMD EPYC).", "PBE0-D3(BJ) single points of the two unrelaxed fragments, in the DFT code (16 atoms): 13 s on 4 vCPUs (AMD EPYC)."]}